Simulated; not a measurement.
{"series": "OH on the dangling bonds in a stack of Al₂O₃ on As-terminated GaAs(001)", "what_changes": "the site", "about": "These values are gathered from the members' own records, and the series may have further members that aren't given here. A pair of members is compared in the methods that have both. The methods disagree on it if two put it in opposite orders, each by more than any stated margin, and it's otherwise too close to tell if one is within that margin. Signs are counted likewise. A percentage is null where the mean size is within the margin. Agreement between methods doesn't show that they're right.", "quantities": [{"quantity": "the binding energy against the free atoms or radicals, in eV, with the Fermi level at mid-gap in GaAs", "methods_and_checks": ["Plane-wave PAW DFT, with waves that fade out about a cutoff of 510 eV and end at 561, the one k-point (¼, ¼, ¼) and 0.01 eV of Gaussian smearing. The meta-GGA r²SCAN and the screened hybrid HSE06 each relaxed all the atoms, at a fixed lattice. The learned potential PET-MAD proposed the forms. Each defect is in its lowest held charge, and a group such as OH is whole unless a note says otherwise. A layer's band edges are calculated apart, in the same functional on a k-mesh, and lined up by the potential at its inner atoms. They are the bulk material's, and lack a thin layer's confinement, though a monolayer's are those of the lone sheet. A crystal's have r²SCAN's shift from spin–orbit coupling, which nothing else has, and a glass's lie in the tails of its bands. Against 10 measured activation energies of H₂'s reaction with dangling bonds and of the H's loss, with zero-point terms, HSE06 was 0.35 eV off on average (16% of their size). That missed our marks, but beat predicting no change between like cases. The others' mean misses were: HISS 0.36 eV (17%), r²SCAN 0.39 eV (18%). At the Si and Ge of a channel, its barriers counted from H₂ in the gas were on average 0.33 eV too low (21%), and its energies to free an H atom 0.48 eV too high (18%). Some of the measured barriers count from H₂ dissolved in the oxide, which could move that first error by 0.1 eV (6%) either way. Those are all in Si, SiGe, SiC or SiO₂, and no other material's, passivant's or step's energy was checked. r²SCAN's anharmonic X–H stretches were on average 2.6% from 12 measured ones, some of them on free surfaces. That failed our check, as it did no better between like cases than predicting no change. Against 10 measured levels of dangling bonds at Si and SiC under SiO₂, HSE06 was 0.58 eV off on average (28% of the gap). That failed our check, as it did no better between like cases than predicting no change. On Si its +1/0 levels were on average 0.31 eV too low (28%), and its 0/−1 levels 0.13 eV too high (12%). On SiC those of a C adatom over a second-layer C, which may not be the measured centre, were 2.01 eV too high (62%). Against 46 measured levels of main-group defects in bulk crystals, placed in the middle of such stacks' channels, HSE06 gave a value for 43, and was 0.13 eV off on average (7% of the gap). That missed our marks, but beat predicting no change between like cases. Against 24 measured levels of transition metals placed likewise, HSE06 was 0.18 eV off on average (13% of the gap). That passed our check. Against 9 measured levels in insulators, which are less surely assigned, HSE06 gave a value for 7, and was 0.54 eV off on average (8% of the insulator's calculated gap), mostly too low. That missed our marks, but beat predicting no change between like cases. Against 36 measured valence offsets at insulators, HSE06 was 0.73 eV off on average (36% of their size), mostly too low. That missed our marks, but beat predicting no change between like cases. HSE06's isotropic hyperfine couplings were a median of 22% from 9 measured ones. That missed our marks, but beat predicting no change between like cases. For Al₂O₃ on As-terminated GaAs(001), the HSE06 barrier for holes from GaAs into amorphous Al₂O₃, as a mean over its interfaces, is 1.01 eV (36%) over the median of 3 laboratories' measurements, which span 0.7 eV. For Al₂O₃ on As-terminated GaAs(001), the HSE06 barrier for electrons from the valence edge of GaAs into amorphous Al₂O₃, as a mean over its interfaces, is 1.87 eV (54%) under the median of 2 laboratories' measurements. On Al₂O₃ on As-terminated GaAs(001): Its faces' As was allowed to bond to the film's metal but not to O, which sets a large dipole. Eight As atoms there are threefold. In HSE06 the film's bands, and probably its defects' levels with them, lie 1.0 eV lower against the channel than on a cation-terminated (001) face, and the barrier for electrons is 0.4 eV in place of 1.4. Measured barriers are nearer the latter."], "members": [{"member": "a dangling bond on As, backed by two Ga and one Al, at H107, 1.0 Å into the GaAs from interface 2, the lower As-terminated (001) face of GaAs under Al₂O₃", "note": "At mid-gap HSE06 has the charge +1 when bare, and 0 with the passivant. The stack was built round an H atom at this site, so a larger passivant may have less room than one that was there as the insulator grew. In HSE06 the passivant isn't only a cap, as it also bonds to other atoms: in charge 0, Al184. Such a charge's energies aren't those of one bond.", "HSE06": 2.96, "HISS": 3.14, "r²SCAN": 3.28}, {"member": "a dangling bond on As, backed by two Ga and one As, at H105, 0.8 Å into the GaAs from interface 1, the upper As-terminated (001) face of GaAs under Al₂O₃", "note": "At mid-gap HSE06 has the charge −1 when bare, and 0 with the passivant. The stack was built round an H atom at this site, so a larger passivant may have less room than one that was there as the insulator grew. In HSE06 the passivant isn't only a cap, as it also bonds to other atoms: in charge 0, Al210. Such a charge's energies aren't those of one bond. In HSE06's charge −1 the passivant has left the defect's own atoms, and bonds to Al210. In HSE06's charge −2 the passivant has left the defect's own atoms, and bonds to Al210. With the passivant: In HSE06's charge −1 and −2 every held start rebonded, so that the defect left the site at which it was made, or spread into the glass. A level to a charge that stayed includes that rearrangement, which needn't be undone when the carrier returns.", "HSE06": 3.0, "HISS": 3.11, "r²SCAN": 3.13}, {"member": "a dangling bond on As, backed by two Ga and one As, at H108, 1.2 Å into the GaAs from interface 2, the lower As-terminated (001) face of GaAs under Al₂O₃", "note": "At mid-gap HSE06 has the charge −1 when bare, and −2 with the passivant. The stack was built round an H atom at this site, so a larger passivant may have less room than one that was there as the insulator grew. In HSE06 the passivant isn't only a cap, as it also bonds to other atoms: in charge 0 and −1, Al179. Such a charge's energies aren't those of one bond. In HSE06's charge −2 the passivant has left the defect's own atoms, and bonds to Al118, Al179 and Al211. With the passivant: In HSE06's charge −2 every held start rebonded, so that the defect left the site at which it was made, or spread into the glass. A level to a charge that stayed includes that rearrangement, which needn't be undone when the carrier returns. With the passivant: In r²SCAN charge −1 lies 1.26 eV lower, by its relaxation alone, once the defect has moved to a site nearby, which isn't counted here.", "HSE06": 3.81, "HISS": 3.88, "r²SCAN": 4.08}, {"member": "a dangling bond on As, backed by two Ga, at H106, 0.7 Å into the GaAs from interface 1, the upper As-terminated (001) face of GaAs under Al₂O₃", "note": "At mid-gap HSE06 has the charge +1 when bare, and 0 with the passivant. The stack was built round an H atom at this site, so a larger passivant may have less room than one that was there as the insulator grew. In HSE06's charge 0 the passivant has left the defect's own atoms, and bonds to Al134. With the passivant: In HSE06's charge 0 every held start rebonded, so that the defect left the site at which it was made, or spread into the glass.", "HSE06": 3.87, "HISS": 4.02, "r²SCAN": 4.12}], "agreement": {"margin": 0.05, "all methods": {"on_each_member's_sign": {"agree": 4, "disagree": 0}, "on_each_pair's_order": {"agree": 4, "disagree": 0, "too_close_to_tell": 2}}, "HISS against HSE06": {"on_each_member's_sign": {"agree": 4, "disagree": 0}, "on_each_pair's_order": {"agree": 5, "disagree": 0, "too_close_to_tell": 1}, "mean_difference": 0.127, "mean_absolute_difference_as_percent_of_the_mean_size": 3.7, "mean_absolute_difference_in_changes_between_members_as_percent_of_their_mean_size": 10.5}, "r²SCAN against HSE06": {"on_each_member's_sign": {"agree": 4, "disagree": 0}, "on_each_pair's_order": {"agree": 4, "disagree": 0, "too_close_to_tell": 2}, "mean_difference": 0.242, "mean_absolute_difference_as_percent_of_the_mean_size": 7.1, "mean_absolute_difference_in_changes_between_members_as_percent_of_their_mean_size": 16.7}}}, {"quantity": "the energy that passivation takes up, in eV, with atoms exchanged with their elements and the Fermi level at mid-gap in GaAs", "methods_and_checks": ["Plane-wave PAW DFT, with waves that fade out about a cutoff of 510 eV and end at 561, the one k-point (¼, ¼, ¼) and 0.01 eV of Gaussian smearing. The meta-GGA r²SCAN and the screened hybrid HSE06 each relaxed all the atoms, at a fixed lattice. The learned potential PET-MAD proposed the forms. Each defect is in its lowest held charge, and a group such as OH is whole unless a note says otherwise. A layer's band edges are calculated apart, in the same functional on a k-mesh, and lined up by the potential at its inner atoms. They are the bulk material's, and lack a thin layer's confinement, though a monolayer's are those of the lone sheet. A crystal's have r²SCAN's shift from spin–orbit coupling, which nothing else has, and a glass's lie in the tails of its bands. Against 10 measured activation energies of H₂'s reaction with dangling bonds and of the H's loss, with zero-point terms, HSE06 was 0.35 eV off on average (16% of their size). That missed our marks, but beat predicting no change between like cases. The others' mean misses were: HISS 0.36 eV (17%), r²SCAN 0.39 eV (18%). At the Si and Ge of a channel, its barriers counted from H₂ in the gas were on average 0.33 eV too low (21%), and its energies to free an H atom 0.48 eV too high (18%). Some of the measured barriers count from H₂ dissolved in the oxide, which could move that first error by 0.1 eV (6%) either way. Those are all in Si, SiGe, SiC or SiO₂, and no other material's, passivant's or step's energy was checked. r²SCAN's anharmonic X–H stretches were on average 2.6% from 12 measured ones, some of them on free surfaces. That failed our check, as it did no better between like cases than predicting no change. Against 10 measured levels of dangling bonds at Si and SiC under SiO₂, HSE06 was 0.58 eV off on average (28% of the gap). That failed our check, as it did no better between like cases than predicting no change. On Si its +1/0 levels were on average 0.31 eV too low (28%), and its 0/−1 levels 0.13 eV too high (12%). On SiC those of a C adatom over a second-layer C, which may not be the measured centre, were 2.01 eV too high (62%). Against 46 measured levels of main-group defects in bulk crystals, placed in the middle of such stacks' channels, HSE06 gave a value for 43, and was 0.13 eV off on average (7% of the gap). That missed our marks, but beat predicting no change between like cases. Against 24 measured levels of transition metals placed likewise, HSE06 was 0.18 eV off on average (13% of the gap). That passed our check. Against 9 measured levels in insulators, which are less surely assigned, HSE06 gave a value for 7, and was 0.54 eV off on average (8% of the insulator's calculated gap), mostly too low. That missed our marks, but beat predicting no change between like cases. Against 36 measured valence offsets at insulators, HSE06 was 0.73 eV off on average (36% of their size), mostly too low. That missed our marks, but beat predicting no change between like cases. HSE06's isotropic hyperfine couplings were a median of 22% from 9 measured ones. That missed our marks, but beat predicting no change between like cases. For Al₂O₃ on As-terminated GaAs(001), the HSE06 barrier for holes from GaAs into amorphous Al₂O₃, as a mean over its interfaces, is 1.01 eV (36%) over the median of 3 laboratories' measurements, which span 0.7 eV. For Al₂O₃ on As-terminated GaAs(001), the HSE06 barrier for electrons from the valence edge of GaAs into amorphous Al₂O₃, as a mean over its interfaces, is 1.87 eV (54%) under the median of 2 laboratories' measurements. On Al₂O₃ on As-terminated GaAs(001): Its faces' As was allowed to bond to the film's metal but not to O, which sets a large dipole. Eight As atoms there are threefold. In HSE06 the film's bands, and probably its defects' levels with them, lie 1.0 eV lower against the channel than on a cation-terminated (001) face, and the barrier for electrons is 0.4 eV in place of 1.4. Measured barriers are nearer the latter."], "members": [{"member": "a dangling bond on As, backed by two Ga and one Al, at H107, 1.0 Å into the GaAs from interface 2, the lower As-terminated (001) face of GaAs under Al₂O₃", "note": "At mid-gap HSE06 has the charge +1 when bare, and 0 with the passivant. The stack was built round an H atom at this site, so a larger passivant may have less room than one that was there as the insulator grew. In HSE06 the passivant isn't only a cap, as it also bonds to other atoms: in charge 0, Al184. Such a charge's energies aren't those of one bond.", "HSE06": -2.57, "HISS": -2.91, "r²SCAN": -2.83}, {"member": "a dangling bond on As, backed by two Ga and one As, at H105, 0.8 Å into the GaAs from interface 1, the upper As-terminated (001) face of GaAs under Al₂O₃", "note": "At mid-gap HSE06 has the charge −1 when bare, and 0 with the passivant. The stack was built round an H atom at this site, so a larger passivant may have less room than one that was there as the insulator grew. In HSE06 the passivant isn't only a cap, as it also bonds to other atoms: in charge 0, Al210. Such a charge's energies aren't those of one bond. In HSE06's charge −1 the passivant has left the defect's own atoms, and bonds to Al210. In HSE06's charge −2 the passivant has left the defect's own atoms, and bonds to Al210. With the passivant: In HSE06's charge −1 and −2 every held start rebonded, so that the defect left the site at which it was made, or spread into the glass. A level to a charge that stayed includes that rearrangement, which needn't be undone when the carrier returns.", "HSE06": -2.61, "HISS": -2.88, "r²SCAN": -2.68}, {"member": "a dangling bond on As, backed by two Ga and one As, at H108, 1.2 Å into the GaAs from interface 2, the lower As-terminated (001) face of GaAs under Al₂O₃", "note": "At mid-gap HSE06 has the charge −1 when bare, and −2 with the passivant. The stack was built round an H atom at this site, so a larger passivant may have less room than one that was there as the insulator grew. In HSE06 the passivant isn't only a cap, as it also bonds to other atoms: in charge 0 and −1, Al179. Such a charge's energies aren't those of one bond. In HSE06's charge −2 the passivant has left the defect's own atoms, and bonds to Al118, Al179 and Al211. With the passivant: In HSE06's charge −2 every held start rebonded, so that the defect left the site at which it was made, or spread into the glass. A level to a charge that stayed includes that rearrangement, which needn't be undone when the carrier returns. With the passivant: In r²SCAN charge −1 lies 1.26 eV lower, by its relaxation alone, once the defect has moved to a site nearby, which isn't counted here.", "HSE06": -3.42, "HISS": -3.65, "r²SCAN": -3.63}, {"member": "a dangling bond on As, backed by two Ga, at H106, 0.7 Å into the GaAs from interface 1, the upper As-terminated (001) face of GaAs under Al₂O₃", "note": "At mid-gap HSE06 has the charge +1 when bare, and 0 with the passivant. The stack was built round an H atom at this site, so a larger passivant may have less room than one that was there as the insulator grew. In HSE06's charge 0 the passivant has left the defect's own atoms, and bonds to Al134. With the passivant: In HSE06's charge 0 every held start rebonded, so that the defect left the site at which it was made, or spread into the glass.", "HSE06": -3.48, "HISS": -3.8, "r²SCAN": -3.67}], "agreement": {"margin": 0.05, "all methods": {"on_each_member's_sign": {"agree": 4, "disagree": 0}, "on_each_pair's_order": {"agree": 4, "disagree": 0, "too_close_to_tell": 2}}, "HISS against HSE06": {"on_each_member's_sign": {"agree": 4, "disagree": 0}, "on_each_pair's_order": {"agree": 5, "disagree": 0, "too_close_to_tell": 1}, "mean_difference": -0.29, "mean_absolute_difference_as_percent_of_the_mean_size": 9.6, "mean_absolute_difference_in_changes_between_members_as_percent_of_their_mean_size": 10.7}, "r²SCAN against HSE06": {"on_each_member's_sign": {"agree": 4, "disagree": 0}, "on_each_pair's_order": {"agree": 4, "disagree": 0, "too_close_to_tell": 2}, "mean_difference": -0.183, "mean_absolute_difference_as_percent_of_the_mean_size": 6.0, "mean_absolute_difference_in_changes_between_members_as_percent_of_their_mean_size": 16.7}}}, {"quantity": "the level 0/−1 with the passivant, in eV over the valence edge of GaAs", "methods_and_checks": ["Plane-wave PAW DFT, with waves that fade out about a cutoff of 510 eV and end at 561, the one k-point (¼, ¼, ¼) and 0.01 eV of Gaussian smearing. The meta-GGA r²SCAN and the screened hybrid HSE06 each relaxed all the atoms, at a fixed lattice. The learned potential PET-MAD proposed the forms. Each defect is in its lowest held charge, and a group such as OH is whole unless a note says otherwise. A layer's band edges are calculated apart, in the same functional on a k-mesh, and lined up by the potential at its inner atoms. They are the bulk material's, and lack a thin layer's confinement, though a monolayer's are those of the lone sheet. A crystal's have r²SCAN's shift from spin–orbit coupling, which nothing else has, and a glass's lie in the tails of its bands. Against 10 measured activation energies of H₂'s reaction with dangling bonds and of the H's loss, with zero-point terms, HSE06 was 0.35 eV off on average (16% of their size). That missed our marks, but beat predicting no change between like cases. The others' mean misses were: HISS 0.36 eV (17%), r²SCAN 0.39 eV (18%). At the Si and Ge of a channel, its barriers counted from H₂ in the gas were on average 0.33 eV too low (21%), and its energies to free an H atom 0.48 eV too high (18%). Some of the measured barriers count from H₂ dissolved in the oxide, which could move that first error by 0.1 eV (6%) either way. Those are all in Si, SiGe, SiC or SiO₂, and no other material's, passivant's or step's energy was checked. r²SCAN's anharmonic X–H stretches were on average 2.6% from 12 measured ones, some of them on free surfaces. That failed our check, as it did no better between like cases than predicting no change. Against 10 measured levels of dangling bonds at Si and SiC under SiO₂, HSE06 was 0.58 eV off on average (28% of the gap). That failed our check, as it did no better between like cases than predicting no change. On Si its +1/0 levels were on average 0.31 eV too low (28%), and its 0/−1 levels 0.13 eV too high (12%). On SiC those of a C adatom over a second-layer C, which may not be the measured centre, were 2.01 eV too high (62%). Against 46 measured levels of main-group defects in bulk crystals, placed in the middle of such stacks' channels, HSE06 gave a value for 43, and was 0.13 eV off on average (7% of the gap). That missed our marks, but beat predicting no change between like cases. Against 24 measured levels of transition metals placed likewise, HSE06 was 0.18 eV off on average (13% of the gap). That passed our check. Against 9 measured levels in insulators, which are less surely assigned, HSE06 gave a value for 7, and was 0.54 eV off on average (8% of the insulator's calculated gap), mostly too low. That missed our marks, but beat predicting no change between like cases. Against 36 measured valence offsets at insulators, HSE06 was 0.73 eV off on average (36% of their size), mostly too low. That missed our marks, but beat predicting no change between like cases. HSE06's isotropic hyperfine couplings were a median of 22% from 9 measured ones. That missed our marks, but beat predicting no change between like cases. For Al₂O₃ on As-terminated GaAs(001), the HSE06 barrier for holes from GaAs into amorphous Al₂O₃, as a mean over its interfaces, is 1.01 eV (36%) over the median of 3 laboratories' measurements, which span 0.7 eV. For Al₂O₃ on As-terminated GaAs(001), the HSE06 barrier for electrons from the valence edge of GaAs into amorphous Al₂O₃, as a mean over its interfaces, is 1.87 eV (54%) under the median of 2 laboratories' measurements. On Al₂O₃ on As-terminated GaAs(001): Its faces' As was allowed to bond to the film's metal but not to O, which sets a large dipole. Eight As atoms there are threefold. In HSE06 the film's bands, and probably its defects' levels with them, lie 1.0 eV lower against the channel than on a cation-terminated (001) face, and the barrier for electrons is 0.4 eV in place of 1.4. Measured barriers are nearer the latter."], "members": [{"member": "a dangling bond on As, backed by two Ga and one As, at H105, 0.8 Å into the GaAs from interface 1, the upper As-terminated (001) face of GaAs under Al₂O₃", "note": "In HSE06 these two charges are never the lowest together. The stack was built round an H atom at this site, so a larger passivant may have less room than one that was there as the insulator grew. In HSE06 the passivant isn't only a cap, as it also bonds to other atoms: in charge 0, Al210. Such a charge's energies aren't those of one bond. In HSE06's charge −1 the passivant has left the defect's own atoms, and bonds to Al210. In HSE06's charge −2 the passivant has left the defect's own atoms, and bonds to Al210. With the passivant: In HSE06's charge −1 and −2 every held start rebonded, so that the defect left the site at which it was made, or spread into the glass. A level to a charge that stayed includes that rearrangement, which needn't be undone when the carrier returns.", "HSE06": 1.26, "HISS": 1.44, "TASK": 1.35, "r²SCAN": 0.98}, {"member": "a dangling bond on As, backed by two Ga and one As, at H108, 1.2 Å into the GaAs from interface 2, the lower As-terminated (001) face of GaAs under Al₂O₃", "note": "In HSE06 these two charges are never the lowest together. The stack was built round an H atom at this site, so a larger passivant may have less room than one that was there as the insulator grew. In HSE06 the passivant isn't only a cap, as it also bonds to other atoms: in charge 0 and −1, Al179. Such a charge's energies aren't those of one bond. In HSE06's charge −2 the passivant has left the defect's own atoms, and bonds to Al118, Al179 and Al211. With the passivant: In HSE06's charge −2 every held start rebonded, so that the defect left the site at which it was made, or spread into the glass. A level to a charge that stayed includes that rearrangement, which needn't be undone when the carrier returns. With the passivant: In r²SCAN charge −1 lies 1.26 eV lower, by its relaxation alone, once the defect has moved to a site nearby, which isn't counted here.", "HSE06": 1.27, "HISS": 1.47, "TASK": 1.25, "r²SCAN": 0.95}], "agreement": {"margin": 0.05, "HISS against HSE06": {"on_each_member's_sign": {"agree": 2, "disagree": 0}, "on_each_pair's_order": {"agree": 0, "disagree": 0, "too_close_to_tell": 1}, "mean_difference": 0.19, "mean_absolute_difference_as_percent_of_the_mean_size": 15.0, "mean_absolute_difference_in_changes_between_members_as_percent_of_their_mean_size": null}, "TASK against HSE06": {"on_each_member's_sign": {"agree": 2, "disagree": 0}, "on_each_pair's_order": {"agree": 0, "disagree": 0, "too_close_to_tell": 1}, "mean_difference": 0.035, "mean_absolute_difference_as_percent_of_the_mean_size": 4.3, "mean_absolute_difference_in_changes_between_members_as_percent_of_their_mean_size": null}, "r²SCAN against HSE06": {"on_each_member's_sign": {"agree": 2, "disagree": 0}, "on_each_pair's_order": {"agree": 0, "disagree": 0, "too_close_to_tell": 1}, "mean_difference": -0.3, "mean_absolute_difference_as_percent_of_the_mean_size": 23.7, "mean_absolute_difference_in_changes_between_members_as_percent_of_their_mean_size": null}}}, {"quantity": "the level 0/−2 with the passivant, in eV over the valence edge of GaAs", "methods_and_checks": ["Plane-wave PAW DFT, with waves that fade out about a cutoff of 510 eV and end at 561, the one k-point (¼, ¼, ¼) and 0.01 eV of Gaussian smearing. The meta-GGA r²SCAN and the screened hybrid HSE06 each relaxed all the atoms, at a fixed lattice. The learned potential PET-MAD proposed the forms. Each defect is in its lowest held charge, and a group such as OH is whole unless a note says otherwise. A layer's band edges are calculated apart, in the same functional on a k-mesh, and lined up by the potential at its inner atoms. They are the bulk material's, and lack a thin layer's confinement, though a monolayer's are those of the lone sheet. A crystal's have r²SCAN's shift from spin–orbit coupling, which nothing else has, and a glass's lie in the tails of its bands. Against 10 measured activation energies of H₂'s reaction with dangling bonds and of the H's loss, with zero-point terms, HSE06 was 0.35 eV off on average (16% of their size). That missed our marks, but beat predicting no change between like cases. The others' mean misses were: HISS 0.36 eV (17%), r²SCAN 0.39 eV (18%). At the Si and Ge of a channel, its barriers counted from H₂ in the gas were on average 0.33 eV too low (21%), and its energies to free an H atom 0.48 eV too high (18%). Some of the measured barriers count from H₂ dissolved in the oxide, which could move that first error by 0.1 eV (6%) either way. Those are all in Si, SiGe, SiC or SiO₂, and no other material's, passivant's or step's energy was checked. r²SCAN's anharmonic X–H stretches were on average 2.6% from 12 measured ones, some of them on free surfaces. That failed our check, as it did no better between like cases than predicting no change. Against 10 measured levels of dangling bonds at Si and SiC under SiO₂, HSE06 was 0.58 eV off on average (28% of the gap). That failed our check, as it did no better between like cases than predicting no change. On Si its +1/0 levels were on average 0.31 eV too low (28%), and its 0/−1 levels 0.13 eV too high (12%). On SiC those of a C adatom over a second-layer C, which may not be the measured centre, were 2.01 eV too high (62%). Against 46 measured levels of main-group defects in bulk crystals, placed in the middle of such stacks' channels, HSE06 gave a value for 43, and was 0.13 eV off on average (7% of the gap). That missed our marks, but beat predicting no change between like cases. Against 24 measured levels of transition metals placed likewise, HSE06 was 0.18 eV off on average (13% of the gap). That passed our check. Against 9 measured levels in insulators, which are less surely assigned, HSE06 gave a value for 7, and was 0.54 eV off on average (8% of the insulator's calculated gap), mostly too low. That missed our marks, but beat predicting no change between like cases. Against 36 measured valence offsets at insulators, HSE06 was 0.73 eV off on average (36% of their size), mostly too low. That missed our marks, but beat predicting no change between like cases. HSE06's isotropic hyperfine couplings were a median of 22% from 9 measured ones. That missed our marks, but beat predicting no change between like cases. For Al₂O₃ on As-terminated GaAs(001), the HSE06 barrier for holes from GaAs into amorphous Al₂O₃, as a mean over its interfaces, is 1.01 eV (36%) over the median of 3 laboratories' measurements, which span 0.7 eV. For Al₂O₃ on As-terminated GaAs(001), the HSE06 barrier for electrons from the valence edge of GaAs into amorphous Al₂O₃, as a mean over its interfaces, is 1.87 eV (54%) under the median of 2 laboratories' measurements. On Al₂O₃ on As-terminated GaAs(001): Its faces' As was allowed to bond to the film's metal but not to O, which sets a large dipole. Eight As atoms there are threefold. In HSE06 the film's bands, and probably its defects' levels with them, lie 1.0 eV lower against the channel than on a cation-terminated (001) face, and the barrier for electrons is 0.4 eV in place of 1.4. Measured barriers are nearer the latter."], "members": [{"member": "a dangling bond on As, backed by two Ga and one As, at H105, 0.8 Å into the GaAs from interface 1, the upper As-terminated (001) face of GaAs under Al₂O₃", "note": "The stack was built round an H atom at this site, so a larger passivant may have less room than one that was there as the insulator grew. In HSE06 the passivant isn't only a cap, as it also bonds to other atoms: in charge 0, Al210. Such a charge's energies aren't those of one bond. In HSE06's charge −1 the passivant has left the defect's own atoms, and bonds to Al210. In HSE06's charge −2 the passivant has left the defect's own atoms, and bonds to Al210. With the passivant: In HSE06's charge −1 and −2 every held start rebonded, so that the defect left the site at which it was made, or spread into the glass. A level to a charge that stayed includes that rearrangement, which needn't be undone when the carrier returns.", "HSE06": 1.21, "HISS": 1.41, "TASK": 1.23, "r²SCAN": 0.96}, {"member": "a dangling bond on As, backed by two Ga and one As, at H108, 1.2 Å into the GaAs from interface 2, the lower As-terminated (001) face of GaAs under Al₂O₃", "note": "The stack was built round an H atom at this site, so a larger passivant may have less room than one that was there as the insulator grew. In HSE06 the passivant isn't only a cap, as it also bonds to other atoms: in charge 0 and −1, Al179. Such a charge's energies aren't those of one bond. In HSE06's charge −2 the passivant has left the defect's own atoms, and bonds to Al118, Al179 and Al211. With the passivant: In HSE06's charge −2 every held start rebonded, so that the defect left the site at which it was made, or spread into the glass. A level to a charge that stayed includes that rearrangement, which needn't be undone when the carrier returns. With the passivant: In r²SCAN charge −1 lies 1.26 eV lower, by its relaxation alone, once the defect has moved to a site nearby, which isn't counted here.", "HSE06": 0.08, "HISS": 0.26, "TASK": -0.14, "r²SCAN": -0.18}], "agreement": {"margin": 0.05, "HISS against HSE06": {"on_each_member's_sign": {"agree": 2, "disagree": 0}, "on_each_pair's_order": {"agree": 1, "disagree": 0}, "mean_difference": 0.19, "mean_absolute_difference_as_percent_of_the_mean_size": 29.5, "mean_absolute_difference_in_changes_between_members_as_percent_of_their_mean_size": 1.8}, "TASK against HSE06": {"on_each_member's_sign": {"agree": 1, "disagree": 1}, "on_each_pair's_order": {"agree": 1, "disagree": 0}, "mean_difference": -0.1, "mean_absolute_difference_as_percent_of_the_mean_size": 18.6, "mean_absolute_difference_in_changes_between_members_as_percent_of_their_mean_size": 21.2}, "r²SCAN against HSE06": {"on_each_member's_sign": {"agree": 1, "disagree": 1}, "on_each_pair's_order": {"agree": 1, "disagree": 0}, "mean_difference": -0.255, "mean_absolute_difference_as_percent_of_the_mean_size": 39.5, "mean_absolute_difference_in_changes_between_members_as_percent_of_their_mean_size": 0.9}}}, {"quantity": "the level −1/−2 with the passivant, in eV over the valence edge of GaAs", "methods_and_checks": ["Plane-wave PAW DFT, with waves that fade out about a cutoff of 510 eV and end at 561, the one k-point (¼, ¼, ¼) and 0.01 eV of Gaussian smearing. The meta-GGA r²SCAN and the screened hybrid HSE06 each relaxed all the atoms, at a fixed lattice. The learned potential PET-MAD proposed the forms. Each defect is in its lowest held charge, and a group such as OH is whole unless a note says otherwise. A layer's band edges are calculated apart, in the same functional on a k-mesh, and lined up by the potential at its inner atoms. They are the bulk material's, and lack a thin layer's confinement, though a monolayer's are those of the lone sheet. A crystal's have r²SCAN's shift from spin–orbit coupling, which nothing else has, and a glass's lie in the tails of its bands. Against 10 measured activation energies of H₂'s reaction with dangling bonds and of the H's loss, with zero-point terms, HSE06 was 0.35 eV off on average (16% of their size). That missed our marks, but beat predicting no change between like cases. The others' mean misses were: HISS 0.36 eV (17%), r²SCAN 0.39 eV (18%). At the Si and Ge of a channel, its barriers counted from H₂ in the gas were on average 0.33 eV too low (21%), and its energies to free an H atom 0.48 eV too high (18%). Some of the measured barriers count from H₂ dissolved in the oxide, which could move that first error by 0.1 eV (6%) either way. Those are all in Si, SiGe, SiC or SiO₂, and no other material's, passivant's or step's energy was checked. r²SCAN's anharmonic X–H stretches were on average 2.6% from 12 measured ones, some of them on free surfaces. That failed our check, as it did no better between like cases than predicting no change. Against 10 measured levels of dangling bonds at Si and SiC under SiO₂, HSE06 was 0.58 eV off on average (28% of the gap). That failed our check, as it did no better between like cases than predicting no change. On Si its +1/0 levels were on average 0.31 eV too low (28%), and its 0/−1 levels 0.13 eV too high (12%). On SiC those of a C adatom over a second-layer C, which may not be the measured centre, were 2.01 eV too high (62%). Against 46 measured levels of main-group defects in bulk crystals, placed in the middle of such stacks' channels, HSE06 gave a value for 43, and was 0.13 eV off on average (7% of the gap). That missed our marks, but beat predicting no change between like cases. Against 24 measured levels of transition metals placed likewise, HSE06 was 0.18 eV off on average (13% of the gap). That passed our check. Against 9 measured levels in insulators, which are less surely assigned, HSE06 gave a value for 7, and was 0.54 eV off on average (8% of the insulator's calculated gap), mostly too low. That missed our marks, but beat predicting no change between like cases. Against 36 measured valence offsets at insulators, HSE06 was 0.73 eV off on average (36% of their size), mostly too low. That missed our marks, but beat predicting no change between like cases. HSE06's isotropic hyperfine couplings were a median of 22% from 9 measured ones. That missed our marks, but beat predicting no change between like cases. For Al₂O₃ on As-terminated GaAs(001), the HSE06 barrier for holes from GaAs into amorphous Al₂O₃, as a mean over its interfaces, is 1.01 eV (36%) over the median of 3 laboratories' measurements, which span 0.7 eV. For Al₂O₃ on As-terminated GaAs(001), the HSE06 barrier for electrons from the valence edge of GaAs into amorphous Al₂O₃, as a mean over its interfaces, is 1.87 eV (54%) under the median of 2 laboratories' measurements. On Al₂O₃ on As-terminated GaAs(001): Its faces' As was allowed to bond to the film's metal but not to O, which sets a large dipole. Eight As atoms there are threefold. In HSE06 the film's bands, and probably its defects' levels with them, lie 1.0 eV lower against the channel than on a cation-terminated (001) face, and the barrier for electrons is 0.4 eV in place of 1.4. Measured barriers are nearer the latter."], "members": [{"member": "a dangling bond on As, backed by two Ga and one As, at H105, 0.8 Å into the GaAs from interface 1, the upper As-terminated (001) face of GaAs under Al₂O₃", "note": "In HSE06 these two charges are never the lowest together. The stack was built round an H atom at this site, so a larger passivant may have less room than one that was there as the insulator grew. In HSE06 the passivant isn't only a cap, as it also bonds to other atoms: in charge 0, Al210. Such a charge's energies aren't those of one bond. In HSE06's charge −1 the passivant has left the defect's own atoms, and bonds to Al210. In HSE06's charge −2 the passivant has left the defect's own atoms, and bonds to Al210. With the passivant: In HSE06's charge −1 and −2 every held start rebonded, so that the defect left the site at which it was made, or spread into the glass. A level to a charge that stayed includes that rearrangement, which needn't be undone when the carrier returns.", "HSE06": 1.16, "HISS": 1.38, "TASK": 1.11, "r²SCAN": 0.93}, {"member": "a dangling bond on As, backed by two Ga and one As, at H108, 1.2 Å into the GaAs from interface 2, the lower As-terminated (001) face of GaAs under Al₂O₃", "note": "In HSE06 these two charges are never the lowest together. The stack was built round an H atom at this site, so a larger passivant may have less room than one that was there as the insulator grew. In HSE06 the passivant isn't only a cap, as it also bonds to other atoms: in charge 0 and −1, Al179. Such a charge's energies aren't those of one bond. In HSE06's charge −2 the passivant has left the defect's own atoms, and bonds to Al118, Al179 and Al211. With the passivant: In HSE06's charge −2 every held start rebonded, so that the defect left the site at which it was made, or spread into the glass. A level to a charge that stayed includes that rearrangement, which needn't be undone when the carrier returns. With the passivant: In r²SCAN charge −1 lies 1.26 eV lower, by its relaxation alone, once the defect has moved to a site nearby, which isn't counted here.", "HSE06": -1.11, "HISS": -0.96, "TASK": -1.54, "r²SCAN": -1.31}], "agreement": {"margin": 0.05, "HISS against HSE06": {"on_each_member's_sign": {"agree": 2, "disagree": 0}, "on_each_pair's_order": {"agree": 1, "disagree": 0}, "mean_difference": 0.185, "mean_absolute_difference_as_percent_of_the_mean_size": 16.3, "mean_absolute_difference_in_changes_between_members_as_percent_of_their_mean_size": 3.1}, "TASK against HSE06": {"on_each_member's_sign": {"agree": 2, "disagree": 0}, "on_each_pair's_order": {"agree": 1, "disagree": 0}, "mean_difference": -0.24, "mean_absolute_difference_as_percent_of_the_mean_size": 21.1, "mean_absolute_difference_in_changes_between_members_as_percent_of_their_mean_size": 16.7}, "r²SCAN against HSE06": {"on_each_member's_sign": {"agree": 2, "disagree": 0}, "on_each_pair's_order": {"agree": 1, "disagree": 0}, "mean_difference": -0.215, "mean_absolute_difference_as_percent_of_the_mean_size": 18.9, "mean_absolute_difference_in_changes_between_members_as_percent_of_their_mean_size": 1.3}}}]}